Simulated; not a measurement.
{"formula": "CoAgZn6", "space_group": "P4/mmm", "property": "optical response and colour of a metal", "method": {"name": "r²SCAN", "program": "dft", "known_error": "In our tests on 21 metals, its reflectance near 633 nm missed the measured one by 4 percentage points in the median, but by 19 to 28 in copper, TiN and AuAl₂, and in an earlier test by 38 in VN."}, "notes": ["The spectrum is that of independent particles, without local fields or spin–orbit coupling. The free electrons' damping isn't calculated, but taken as 0.1 eV. The transitions between bands are smeared by 0.1 eV, and their lifetimes, which would smooth peaks and dips, are left out.", "A reflectance is a flat surface's at normal incidence, and the colour is that of its mirror reflection in daylight. They and ε are means over polarisations. The film is free-standing and has that mean ε, and the sunlight is AM1.5G. The sphere is far smaller than the wavelength, and a value for a range is a mean over photon energy. The dip is the lowest clear local minimum from 390 to 750 nm, and its place is only rough.", "These are the figures of the magnetic order that is given, and can change much with that order. The plasma energy and colour can be far off if the moments are false.", "The lowest plasmon is taken as the first energy at which ε₁ rises through zero with an ε₂ under 2, or under 5 if that zero is sharp. The strongest peak of energy loss can lie far higher. Over 8 eV ε₁ often grazes zero, so the plasmon can be many eV wide, and another zero could have counted. Its energy hasn't been tested against measurement.", "The remaining notes are on the crystal's structure and ground state.", "r²SCAN puts the magnetic metals Cr, Fe and Co too low in energy beside many of their compounds, so one that has been made can seem unstable, most of all where that element is among its competing phases.", "r²SCAN can give a metal moments that are too large, or that the real one lacks, and can choose the wrong order."], "values": {"unscreened_plasma_energy_of_free_electrons_eV": 6.65, "least_unscreened_plasma_energy_over_polarisations_eV": 6.07, "polarisation_of_plasmon_and_onset": "across c", "lowest_plasmon_eV": 12.56, "interband_onset_eV": null, "reflectance_percent": {"450 nm": 66, "550 nm": 67, "633 nm": 67, "650 nm": 67}, "permittivity_at_633_nm": {"ε1": -11, "ε2": 27}, "dip_in_reflectance": {"wavelength_nm": 400, "reflectance_percent": 61}, "interband_ε2": {"0.5 eV": 35, "0.75 eV": 42, "1 eV": 45, "1.25 eV": 34, "1.5 eV": 30, "2 eV": 26, "3 eV": 14, "5 eV": 4.7}, "plasmonic_quality_−ε1/ε2_at_633_nm": 0.4, "colour_CIELAB": {"L*": 85, "a*": -1, "b*": 1, "C*": 1}, "sunlight_absorbed_by_an_opaque_piece_percent": 29, "daylight_through_a_10_nm_film_percent": 16, "width_of_hyperbolic_range_eV": 0.0, "absorption_of_a_small_sphere_in_water_um2_per_um3": {"400 to 700 nm": 12, "700 to 1350 nm": 3.7}, "mean_interband_ε2_from_800_to_2500_nm": 37}, "structure": {"cell": {"a": 3.747, "c": 7.844}, "sites": [["Co", "1a", 0, 0, 0], ["Ag", "1b", 0, 0, 0.5], ["Zn", "1c", 0.5, 0.5, 0], ["Zn", "1d", 0.5, 0.5, 0.5], ["Zn", "4i", 0, 0.5, 0.2368]], "relaxed_in": "r²SCAN", "starting_structure": "a calculated one from the Alexandria database"}, "ground_state": {"method": "r²SCAN", "program": "dft", "energy_above_hull_meV_per_atom": 60, "magnetic_order": "ferromagnetic"}, "notes_on_the_results": {"notes": ["The free electrons' plasma energy is 6.65 eV (6.9 across c and 6.1 along c). The plasmon is given for light polarised across c, where the crystal conducts best. With the transitions between bands, the lowest plasmon lies at 12.56 eV, where that polarisation's ε₁ rises through zero and ε₂, with the free electrons' part, is 1.1.", "Up to 8 eV, the mean ε₂ of the transitions between bands has a local peak of 47 at 0.9 eV. For light polarised across c, the ε₂ of the transitions between bands is already over 1 at 0.3 eV, the lowest energy that is looked at, so no onset is given. A clear window, in which it stays under 1 just above the plasmon, is looked for only where the plasmon lies under 5 eV.", "At 633 nm, depending on the polarisation, it reflects 66% across c and 69% along c, a contrast of 3 points.", "The absorption of a small sphere of it in water has no strong, clear peak between 0.5 and 5 eV, but rises to 92 μm² per μm³ by 5 eV. The sphere's plasmon needs ε₁ near −3.5 and a small ε₂."]}, "run_times": {"this_property": ["r²SCAN single point with independent-particle optics (8 atoms, 784 k-points, 196-point k-mesh for the optics, 96 bands, k·p interpolation between the k-points, spin-polarised): 1.9 min on 4 vCPUs (Intel Xeon)."]}}